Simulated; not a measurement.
{"material": "amorphous Al₀.₈In₀.₂O₁.₅ on GaN", "family": "amorphous insulators on GaN and silicon carbide", "design": {"channel": "GaN", "host": "Al", "guest": "In", "share": 0.2, "nitrogen": 0}, "what": "one cell of amorphous Al₀.₈In₀.₂O₁.₅", "formula": "Al40In10O75", "method": "Quenched from the melt with the learned potential PET-MAD, which also gave the vibrations, and relaxed with its cell in r²SCAN (our DFT code). The gap with vibrations is from one snapshot, so its difference from the gap at rest is noisy. A gap is at Γ. It passes over one filled level for every 20 anions, and up to as many empty ones that are spread over fewer than ten atoms. Our DFT code is version 0.2.0, and VASP is version 6.6.1, in our patched build r10. PET-MAD gives forces in two ways, as the gradient of its energy and by a quicker direct prediction, which needn't agree with it. This cell was quenched with the gradient, and the glasses in the method's own check against measurements with the direct forces. The optical permittivity is from r²SCAN in VASP.", "check_against_measurements": {"summary": "Barriers for holes were compared with 18 photoemission values from three groups, mostly of simple oxides on GaN. A change of insulator within one group's values was 0.63 eV off, against 1.03 eV for predicting no change, but among the metal oxides alone it was hardly better than predicting no change. Barriers for electrons failed the same check (1.6 eV off, no better than no change), and oxynitrides, the interface's own dipole and the other properties are unchecked.", "properties": {"barrier for holes": {"bar": "missed, with an error in a change of 0.63 eV, where 0.5 was allowed and predicting no change gives 1.03", "least_change_taken_as_resolved": "0.65 eV"}}, "failed": {"barrier for electrons": "an error in a change of 1.63 eV, against a bar of 0.50 and 1.60 for predicting no change"}}, "known_limit": "Against 12 measured cases on GaN and SiC, ten of this method's conduction edges were within about 0.8 eV, as often high as low. MgO's was about 3 eV too low, and that of an oxide of Al and Ti 1.5 eV too high. So a change in the barrier for electrons between insulators was no better than predicting none.", "caveats": ["By our own rule, a cell is partly crystallised if its cations' strongest Bragg peak is over half a perfect crystal's. Glassy ones have 0.15 to 0.4 of it, and some lie between.", "The hybrid's gaps of these glasses can miss those of real films by about 2 eV either way. Silica's is 9.9 eV against a measured 8.9 (Afanas'ev and Stesmans, 2000), and MgO's barriers on GaN are 2.3 eV for holes and 0.1 for electrons, against a measured 1.2 and 2.8 (Supardan and colleagues, 2019)."], "quench_ps": 13.8, "partly_crystallised": false, "density_g_cm3": 3.741, "optical_permittivity_zz": 2.905, "gap_ev": {"r2scan": 3.226, "hse06": 4.328, "dielectric_dependent_pbe0": 6.016, "dielectric_dependent_pbe0_with_vibrations": 5.832}, "cations": {"Al": {"anions_around": 4.425, "median_bond_angstrom": 1.793}, "In": {"anions_around": 5.4, "median_bond_angstrom": 2.136}}, "largest_force_left_ev_angstrom": 0.027, "structure_from_learned_potential": {"lattice_angstrom": [[11.46, 0.0, 0.0], [0.0, 11.46, 0.0], [0.0, 0.0, 11.46]], "sites_fractional": [["O", 0.6331, 0.0076, 0.0658], ["O", 0.362, 0.765, 0.2519], ["In", 0.361, 0.3468, 0.9226], ["O", 0.5864, 0.8714, 0.8286], ["Al", 0.9453, 0.7594, 0.4858], ["O", 0.2191, 0.3467, 0.0647], ["O", 0.9481, 0.3603, 0.5586], ["Al", 0.1086, 0.6913, 0.0596], ["Al", 0.7784, 0.5998, 0.4141], ["O", 0.3722, 0.1414, 0.4903], ["O", 0.9405, 0.2227, 0.7595], ["O", 0.5312, 0.6906, 0.1349], ["Al", 0.0712, 0.1752, 0.2813], ["Al", 0.0085, 0.022, 0.9231], ["O", 0.7864, 0.1854, 0.9477], ["Al", 0.4245, 0.6663, 0.556], ["O", 0.482, 0.2711, 0.304], ["In", 0.1871, 0.6861, 0.6716], ["O", 0.7177, 0.5041, 0.5218], ["Al", 0.3215, 0.5258, 0.3675], ["O", 0.0433, 0.8011, 0.3633], ["O", 0.7347, 0.803, 0.9773], ["O", 0.9098, 0.9929, 0.8028], ["Al", 0.5083, 0.7242, 0.3048], ["O", 0.197, 0.6081, 0.4137], ["O", 0.6183, 0.2516, 0.1181], ["Al", 0.421, 0.2767, 0.4421], ["O", 0.1784, 0.2642, 0.6199], ["O", 0.7165, 0.429, 0.9375], ["O", 0.3868, 0.9042, 0.025], ["O", 0.7879, 0.7448, 0.4894], ["Al", 0.4593, 0.5499, 0.12], ["Al", 0.5503, 0.2913, 0.7114], ["O", 0.2306, 0.4211, 0.8207], ["O", 0.8026, 0.4916, 0.2868], ["O", 0.3315, 0.5733, 0.6381], ["Al", 0.3005, 0.8339, 0.1325], ["Al", 0.0672, 0.6087, 0.3267], ["O", 0.3298, 0.5103, 0.2058], ["O", 0.8978, 0.6276, 0.9061], ["Al", 0.6961, 0.7647, 0.8315], ["O", 0.5158, 0.8504, 0.3951], ["Al", 0.6985, 0.5725, 0.2025], ["In", 0.0132, 0.9073, 0.2005], ["O", 0.0765, 0.5957, 0.7799], ["O", 0.4387, 0.6184, 0.4075], ["Al", 0.0235, 0.2502, 0.6263], ["O", 0.459, 0.5027, 0.9737], ["Al", 0.9267, 0.6402, 0.7453], ["O", 0.4782, 0.9454, 0.6021], ["Al", 0.5842, 0.4876, 0.8726], ["O", 0.1958, 0.9192, 0.2086], ["Al", 0.4403, 0.0014, 0.4316], ["Al", 0.332, 0.9127, 0.6623], ["O", 0.1493, 0.974, 0.9198], ["O", 0.3138, 0.7833, 0.5583], ["O", 0.968, 0.4134, 0.8849], ["O", 0.3948, 0.9993, 0.8044], ["O", 0.7129, 0.2838, 0.3401], ["O", 0.063, 0.466, 0.2476], ["O", 0.9322, 0.9093, 0.5475], ["Al", 0.8506, 0.7188, 0.0184], ["Al", 0.2584, 0.0507, 0.2813], ["O", 0.5961, 0.1338, 0.7421], ["O", 0.1229, 0.5469, 0.014], ["O", 0.9499, 0.2659, 0.2817], ["Al", 0.9314, 0.269, 0.9128], ["In", 0.6428, 0.8494, 0.5224], ["O", 0.1438, 0.6604, 0.2021], ["O", 0.546, 0.31, 0.886], ["O", 0.1635, 0.1333, 0.1647], ["In", 0.7811, 0.1311, 0.747], ["In", 0.5584, 0.8515, 0.0175], ["O", 0.5267, 0.3002, 0.552], ["Al", 0.1826, 0.4791, 0.1429], ["Al", 0.7801, 0.06, 0.0644], ["Al", 0.1046, 0.4836, 0.8754], ["O", 0.5655, 0.4524, 0.7209], ["O", 0.6358, 0.627, 0.822], ["O", 0.5891, 0.0591, 0.4115], ["O", 0.8876, 0.3755, 0.0797], ["In", 0.5736, 0.0948, 0.2239], ["O", 0.4096, 0.0334, 0.2635], ["O", 0.5786, 0.476, 0.1894], ["Al", 0.2747, 0.889, 0.9076], ["Al", 0.818, 0.4133, 0.6066], ["O", 0.9888, 0.0444, 0.3187], ["Al", 0.6572, 0.5691, 0.6623], ["Al", 0.8259, 0.182, 0.318], ["O", 0.3907, 0.2635, 0.7331], ["O", 0.7924, 0.5978, 0.0879], ["O", 0.1901, 0.1667, 0.3724], ["In", 0.2921, 0.3985, 0.6442], ["O", 0.9782, 0.7708, 0.0818], ["O", 0.2728, 0.8156, 0.7714], ["O", 0.5691, 0.6892, 0.6039], ["O", 0.0368, 0.1746, 0.9659], ["O", 0.2751, 0.9662, 0.4235], ["O", 0.3267, 0.3979, 0.4524], ["O", 0.9186, 0.9921, 0.0508], ["O", 0.05, 0.1176, 0.5478], ["Al", 0.9515, 0.037, 0.471], ["Al", 0.6035, 0.3362, 0.2459], ["Al", 0.1762, 0.2006, 0.0282], ["O", 0.2805, 0.1799, 0.9178], ["Al", 0.2145, 0.1289, 0.5268], ["O", 0.8182, 0.5347, 0.704], ["O", 0.938, 0.6159, 0.4095], ["O", 0.7287, 0.2891, 0.655], ["O", 0.2464, 0.0447, 0.6581], ["O", 0.8241, 0.7679, 0.7457], ["O", 0.6617, 0.6653, 0.3177], ["O", 0.2256, 0.7708, 0.0103], ["Al", 0.6663, 0.2884, 0.9805], ["Al", 0.9191, 0.4082, 0.2254], ["O", 0.8268, 0.1231, 0.4605], ["O", 0.7711, 0.0916, 0.2123], ["Al", 0.5414, 0.9898, 0.7409], ["Al", 0.8644, 0.902, 0.6859], ["Al", 0.314, 0.1301, 0.7738], ["Al", 0.8543, 0.4903, 0.977], ["In", 0.2328, 0.7953, 0.3822], ["In", 0.6628, 0.1986, 0.4996], ["O", 0.7235, 0.9639, 0.6527], ["O", 0.0103, 0.7144, 0.6203]]}, "structure_after_r2scan": {"lattice_angstrom": [[11.22, 0.153, 0.168], [0.153, 11.745, -0.299], [0.168, -0.299, 11.556]], "sites_fractional": [["O", 0.6112, 0.0639, 0.0636], ["O", 0.3557, 0.7561, 0.2448], ["In", 0.3653, 0.3466, 0.9117], ["O", 0.6009, 0.8908, 0.8212], ["Al", 0.945, 0.76, 0.5051], ["O", 0.2214, 0.3377, 0.0556], ["O", 0.9536, 0.3573, 0.5455], ["Al", 0.092, 0.6923, 0.0872], ["Al", 0.7728, 0.6052, 0.4291], ["O", 0.3846, 0.1352, 0.4757], ["O", 0.9662, 0.2362, 0.7427], ["O", 0.5392, 0.6424, 0.161], ["Al", 0.0777, 0.1667, 0.2717], ["Al", 0.9826, 0.0463, 0.9101], ["O", 0.7997, 0.2289, 0.9121], ["Al", 0.4163, 0.6584, 0.5504], ["O", 0.5176, 0.2534, 0.2979], ["In", 0.1801, 0.6859, 0.6725], ["O", 0.72, 0.5069, 0.5271], ["Al", 0.3169, 0.5106, 0.3685], ["O", 0.0406, 0.8424, 0.4124], ["O", 0.7127, 0.8082, 0.0054], ["O", 0.8849, 0.0154, 0.7963], ["Al", 0.5014, 0.7065, 0.303], ["O", 0.1873, 0.5896, 0.4169], ["O", 0.7055, 0.255, 0.1183], ["Al", 0.4392, 0.268, 0.4334], ["O", 0.1897, 0.2626, 0.598], ["O", 0.7079, 0.4562, 0.9529], ["O", 0.3547, 0.9086, 0.0098], ["O", 0.7871, 0.7402, 0.5087], ["Al", 0.4583, 0.519, 0.1302], ["Al", 0.5654, 0.3036, 0.7037], ["O", 0.2333, 0.4321, 0.8176], ["O", 0.7784, 0.4445, 0.2684], ["O", 0.3238, 0.5692, 0.6312], ["Al", 0.305, 0.8335, 0.1317], ["Al", 0.0608, 0.5798, 0.3312], ["O", 0.3179, 0.4953, 0.2084], ["O", 0.8812, 0.6384, 0.9205], ["Al", 0.6888, 0.774, 0.8608], ["O", 0.5055, 0.8314, 0.3946], ["Al", 0.6822, 0.5589, 0.2036], ["In", 0.0245, 0.9562, 0.137], ["O", 0.0803, 0.6326, 0.811], ["O", 0.4285, 0.6091, 0.4021], ["Al", 0.0329, 0.2465, 0.6037], ["O", 0.4509, 0.4993, 0.978], ["Al", 0.9201, 0.6499, 0.7626], ["O", 0.4678, 0.9369, 0.5983], ["Al", 0.5804, 0.5105, 0.8801], ["O", 0.1942, 0.9187, 0.2125], ["Al", 0.4441, 0.9816, 0.4369], ["Al", 0.3193, 0.9072, 0.6486], ["O", 0.1011, 0.9549, 0.9447], ["O", 0.3004, 0.7748, 0.5569], ["O", 0.9723, 0.4372, 0.8698], ["O", 0.4428, 0.0392, 0.8056], ["O", 0.7331, 0.2503, 0.3639], ["O", 0.058, 0.4514, 0.2409], ["O", 0.9345, 0.9029, 0.5824], ["Al", 0.8327, 0.7281, 0.0432], ["Al", 0.2683, 0.0271, 0.296], ["O", 0.6169, 0.1407, 0.6976], ["O", 0.1205, 0.5498, 0.0298], ["O", 0.9485, 0.2502, 0.2658], ["Al", 0.9461, 0.2943, 0.8973], ["In", 0.6333, 0.8325, 0.5154], ["O", 0.1163, 0.6736, 0.2312], ["O", 0.5556, 0.3011, 0.8894], ["O", 0.1431, 0.1236, 0.1374], ["In", 0.7988, 0.1645, 0.7391], ["In", 0.5099, 0.9754, 0.9572], ["O", 0.5369, 0.2968, 0.5465], ["Al", 0.1794, 0.4609, 0.1368], ["Al", 0.7603, 0.1073, 0.0861], ["Al", 0.109, 0.5063, 0.8788], ["O", 0.563, 0.4604, 0.7324], ["O", 0.6239, 0.6428, 0.8256], ["O", 0.5954, 0.0296, 0.4237], ["O", 0.9106, 0.3801, 0.0576], ["In", 0.5776, 0.0837, 0.251], ["O", 0.4177, 0.0043, 0.2611], ["O", 0.5766, 0.4397, 0.1864], ["Al", 0.2288, 0.8683, 0.9194], ["Al", 0.8249, 0.4215, 0.6049], ["O", 0.9897, 0.0443, 0.3071], ["Al", 0.6533, 0.5759, 0.6704], ["Al", 0.8475, 0.1445, 0.3305], ["O", 0.4002, 0.2729, 0.7296], ["O", 0.8038, 0.6006, 0.1143], ["O", 0.2014, 0.1553, 0.3554], ["In", 0.2972, 0.3961, 0.638], ["O", 0.967, 0.7886, 0.0912], ["O", 0.2609, 0.8361, 0.772], ["O", 0.5584, 0.6817, 0.6024], ["O", 0.042, 0.1848, 0.9396], ["O", 0.2768, 0.9577, 0.4342], ["O", 0.3388, 0.3869, 0.4435], ["O", 0.8937, 0.0383, 0.0374], ["O", 0.0658, 0.1038, 0.5336], ["Al", 0.9775, 0.9945, 0.4701], ["Al", 0.6569, 0.329, 0.2582], ["Al", 0.1744, 0.1991, 0.0147], ["O", 0.2853, 0.1783, 0.9067], ["Al", 0.2273, 0.122, 0.5198], ["O", 0.8179, 0.5444, 0.7077], ["O", 0.9296, 0.6192, 0.4021], ["O", 0.7342, 0.3106, 0.66], ["O", 0.2615, 0.0512, 0.6607], ["O", 0.8221, 0.7792, 0.7699], ["O", 0.6625, 0.6477, 0.333], ["O", 0.2115, 0.7629, 0.026], ["Al", 0.6795, 0.3111, 0.9796], ["Al", 0.9153, 0.3844, 0.2091], ["O", 0.844, 0.0906, 0.4735], ["O", 0.7648, 0.0629, 0.229], ["Al", 0.5664, 0.9937, 0.7111], ["Al", 0.8381, 0.9058, 0.6992], ["Al", 0.336, 0.1383, 0.7651], ["Al", 0.8563, 0.5043, 0.9833], ["In", 0.2136, 0.7839, 0.3719], ["In", 0.6719, 0.1692, 0.5117], ["O", 0.7034, 0.9466, 0.6372], ["O", 0.004, 0.6892, 0.624]]}, "run_times": ["r²SCAN and HSE06 on the channel's crystal in our DFT code (4 atoms): 11 s on 16 vCPUs (Intel Xeon).", "melt and quench of the insulator on the channel with PET-MAD, 10 runs (302 atoms): 813 to 5,511 s each on 16 vCPUs (AMD EPYC, Intel Xeon).", "r²SCAN relaxation of the stack in our DFT code, 10 runs (392 atoms): 219 to 1,304 s each on 16 vCPUs (AMD EPYC, Intel Xeon).", "melt, quench and vibrations of the glass with PET-MAD, on its energy's gradient, 6 runs (125 atoms): 5,043 to 5,332 s each on 4 vCPUs (AMD EPYC).", "r²SCAN relaxation of the glass in our DFT code, 6 runs (125 atoms): 75 to 488 s each on 16 vCPUs (AMD EPYC, Intel Xeon).", "levels of the glass in our DFT code, once with HSE06 and twice with dielectric-dependent PBE0, 6 runs (125 atoms): 154 to 450 s each on 16 vCPUs (AMD EPYC, Intel Xeon)."]}